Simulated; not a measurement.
{"formula": "MoCr2Si", "space_group": "P4_2/mmc", "property": "magnetic ordering temperature, exchange couplings and magnons", "method": {"name": "r²SCAN linear response, with a classical Monte Carlo", "program": "The DFT code and UppASD 6.0.2"}, "notes": ["The spins are turned slightly, with all the electrons free to relax, and the energy is mapped on E = −Σ J e·e over pairs of unit vectors, so a positive J favours parallel spins.", "The response is on a k-mesh of 864 points, with 92 empty bands and a smearing of 0.1 eV.", "The model leaves out anisotropy, which can hold a collinear order against a small gain.", "The Curie–Weiss temperature is much rougher than an ordering temperature, and can have the wrong sign where couplings compete.", "A coupling's neighbours are the number of such pairs that an atom of its first site has, on average.", "The remaining notes are on the crystal's structure and ground state.", "r²SCAN puts the magnetic metals Cr, Fe and Co too low in energy beside many of their compounds, so one that has been made can seem unstable, most of all where that element is among its competing phases.", "r²SCAN can give a metal moments that are too large, or that the real one lacks, and can choose the wrong order."], "caution": "Some of these results are doubtful; see the notes after them.", "structure": {"cell": {"a": 4.652, "c": 4.817}, "sites": [["Mo", "2e", 0, 0, 0.25], ["Cr", "4k", 0.2562, 0.5, 0.5], ["Si", "2c", 0, 0.5, 0]], "relaxed_in": "r²SCAN", "starting_structure": "a calculated one from the Open Quantum Materials Database"}, "values": {"neel_temperature_K": null, "mean_field_temperature_K": null, "curie_weiss_temperature_K": -2180, "model_keeps_the_order": false, "magnon_bandwidth_meV": null, "mean_spins_with_what_they_induce_μB": {"Cr": 1.63}, "chief_couplings": [{"pair": "Cr–Cr", "distance_Å": 2.27, "neighbours": 1, "spins": "opposed", "J_meV": -228.0}, {"pair": "Cr–Cr", "distance_Å": 2.38, "neighbours": 1, "spins": "opposed", "J_meV": -120.9}, {"pair": "Cr–Cr", "distance_Å": 2.89, "neighbours": 4, "spins": "half opposed", "J_meV": -43.2}, {"pair": "Cr–Cr", "distance_Å": 4.41, "neighbours": 4, "spins": "opposed", "J_meV": -4.8}, {"pair": "Cr–Cr", "distance_Å": 4.41, "neighbours": 4, "spins": "parallel", "J_meV": -3.5}, {"pair": "Cr–Cr", "distance_Å": 4.65, "neighbours": 2, "spins": "parallel", "J_meV": 9.5}, {"pair": "Cr–Cr", "distance_Å": 4.65, "neighbours": 2, "spins": "parallel", "J_meV": -8.5}, {"pair": "Cr–Cr", "distance_Å": 5.53, "neighbours": 2, "spins": "opposed", "J_meV": -7.2}, {"pair": "Cr–Cr", "distance_Å": 5.53, "neighbours": 2, "spins": "parallel", "J_meV": 1.8}]}, "ground_state": {"method": "r²SCAN", "program": "dft", "energy_above_hull_meV_per_atom": 82, "magnetic_order": "antiferromagnetic"}, "notes_on_the_results": {"notes": ["With all its spins parallel, the crystal lies 73 meV per spin above this order in r²SCAN, which is far less than in the model. So its spins don't follow the model, and none of these values can be relied on.", "In this calculation it is a metal.", "All of one atom's couplings add up to: Cr +381 meV. In such a sum each counts as positive where it favours this order. The model fades them out between 7 and 14 Å, and each sum is of the faded ones, though the chief couplings are given whole. Pairs that the crystal's symmetry relates have different couplings in this order, which no Heisenberg model on a rigid lattice would give. The couplings are therefore averaged, and then add up to: Cr +357 meV. In the model, parallel spins lie 460 meV per spin above this order, with the structure held.", "Cooled in UppASD, the model ends in a spiral or canted state, 15 meV per spin below this order. That gain is 7.6% of the cooled state's energy. In that state the Cr–Cr pairs at 2.89 Å that are opposed in this order have a mean cosine of 0.00, and the Cr–Cr pairs at 2.89 Å that are parallel in this order have a mean cosine of 0.00. That is for the averaged couplings. With those that were calculated, a small turn lowers this order's energy.", "In a classical Monte Carlo (UppASD) the cooled state orders at 347 K, against 1500 K in mean field. Since that state isn't the collinear order that was calculated, neither of its temperatures is given as a value. Couplings from small turns may not hold so far from the calculated order, so they suggest only that turning some spins would lower it."]}, "run_times": {"this_property": ["r²SCAN single point (8 atoms, 128 k-points, spin-polarised, light settings): 10 s on 4 vCPUs (Intel Xeon).", "r²SCAN single point with exchange couplings (8 atoms, 864 k-points, spin-polarised): 47 min on 16 vCPUs (Intel Xeon).", "UppASD, classical Heisenberg Monte Carlo temperature scan with the model's ground state (4 spins and 884 couplings per cell, supercells of some thousands of spins): 44 s on 16 vCPUs (Intel Xeon).", "Together these used 13 vCPU-hours."]}}